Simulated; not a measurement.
{"series": "Loss of hmds from Mg(hmds)Z as a radical, in the gas", "what_changes": "the ligand Z, which stays", "about": "These values are gathered from the members' own records, and the series may have further members that aren't given here. A pair of members is compared in the methods that have both. The methods disagree on it if two put it in opposite orders, each by more than any stated margin, and it's otherwise too close to tell if one is within that margin. Signs are counted likewise. A percentage is null where the mean size is within the margin. Agreement between methods doesn't show that they're right.", "quantities": [{"quantity": "the reaction's enthalpy at 298 K, in kJ/mol", "methods_and_checks": ["Single points, in Gaussian bases, on PBE0-D3(BJ) structures, with shared vibrational and spin–orbit terms. CCSD(T) is in a triple-zeta basis, with MP2's correction to quadruple zeta. A member may never have been made. The check that follows covers only the members that are marked as within it. On 36 measured main-group bond enthalpies (nearly all to H, halogens or alkyls, and none of them to Ga or In), ωB97M-V is off by a mean of 10 kJ/mol (3.1%), and passes the marks that were set beforehand."], "members": [{"member": "MgCp(hmds) (Z = Cp)", "ωB97M-V": 408.1, "PBE0-D3(BJ)": 381.9, "r²SCAN-D4": 373.5, "ωB97M(2)": 394.3, "CCSD(T)": 408.3}, {"member": "MgCl(hmds) (Z = Cl)", "ωB97M-V": 400.7, "PBE0-D3(BJ)": 379.1, "r²SCAN-D4": 372.5, "ωB97M(2)": 389.9, "CCSD(T)": 406.5}, {"member": "Mg(hmds)2 (Z = hmds, bis(trimethylsilyl)amido)", "ωB97M-V": 420.1, "PBE0-D3(BJ)": 399.3, "r²SCAN-D4": 387.7, "ωB97M(2)": 405.0}], "agreement": {"margin": 4.0, "all methods": {"on_each_member's_sign": {"agree": 3, "disagree": 0}, "on_each_pair's_order": {"agree": 2, "disagree": 0, "too_close_to_tell": 1}}, "PBE0-D3(BJ) against ωB97M-V": {"on_each_member's_sign": {"agree": 3, "disagree": 0}, "on_each_pair's_order": {"agree": 2, "disagree": 0, "too_close_to_tell": 1}, "mean_difference": -22.9, "mean_absolute_difference_as_percent_of_the_mean_size": 5.6, "mean_absolute_difference_in_changes_between_members_as_percent_of_their_mean_size": 27.8}, "r²SCAN-D4 against ωB97M-V": {"on_each_member's_sign": {"agree": 3, "disagree": 0}, "on_each_pair's_order": {"agree": 2, "disagree": 0, "too_close_to_tell": 1}, "mean_difference": -31.7, "mean_absolute_difference_as_percent_of_the_mean_size": 7.7, "mean_absolute_difference_in_changes_between_members_as_percent_of_their_mean_size": 33.0}, "ωB97M(2) against ωB97M-V": {"on_each_member's_sign": {"agree": 3, "disagree": 0}, "on_each_pair's_order": {"agree": 3, "disagree": 0}, "mean_difference": -13.2, "mean_absolute_difference_as_percent_of_the_mean_size": 3.2, "mean_absolute_difference_in_changes_between_members_as_percent_of_their_mean_size": 22.2}, "CCSD(T) against ωB97M-V": {"on_each_member's_sign": {"agree": 2, "disagree": 0}, "on_each_pair's_order": {"agree": 0, "disagree": 0, "too_close_to_tell": 1}, "mean_difference": 3.0, "mean_absolute_difference_as_percent_of_the_mean_size": 0.7, "mean_absolute_difference_in_changes_between_members_as_percent_of_their_mean_size": 75.7}}}, {"quantity": "the length of the bond that breaks, in Å", "methods_and_checks": ["Relaxed in PBE0-D3(BJ), in the DFT code. On 33 measured gas-phase bond lengths, PBE0-D3(BJ) is off by a mean of 0.009 Å (0.5%), and passes the marks that were set beforehand."], "members": [{"member": "MgCp(hmds) (Z = Cp)", "PBE0-D3(BJ)": 1.924}, {"member": "MgCl(hmds) (Z = Cl)", "PBE0-D3(BJ)": 1.913}, {"member": "Mg(hmds)2 (Z = hmds, bis(trimethylsilyl)amido)", "PBE0-D3(BJ)": 1.919}]}]}